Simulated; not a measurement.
{"formula": "PbGa2Br4", "space_group": "Cmmm", "property": "band gap", "method": {"name": "HSE06, without phonons or spin–orbit coupling, but for the values that name the coupling", "program": "dft", "known_error": "In our tests on ten halides of Tl or Pb, HSE06 without spin–orbit coupling missed the measured gap by 0.3 eV on average, either way."}, "notes": ["The change that spin–orbit coupling makes to the gap is from HSE06 made self-consistent with it.", "In our tests on five halides of Tl or Pb, HSE06's gap with the coupling was 0.4 to 1.0 eV narrower than the measured one.", "Coordinates of k are in the reciprocal axes of the conventional cell."], "values": {"band_gap_eV": 1.82, "gap_type": "indirect", "valence_top_at": "zone-boundary point k = (0, 1, 0.5)", "conduction_bottom_at": "Γ", "least_direct_gap_eV": 1.89, "least_direct_gap_at": "Γ", "band_gap_with_spin_orbit_eV": 1.46, "least_direct_gap_with_spin_orbit_eV": 1.53}, "structure": {"cell": {"a": 8.578, "b": 12.343, "c": 4.413}, "sites": [["Pb", "2a", 0, 0, 0], ["Ga", "4f", 0.25, 0.25, 0.5], ["Br", "4h", 0.2458, 0, 0.5], ["Br", "4i", 0, 0.2467, 0]], "relaxed_in": "r²SCAN+rVV10", "starting_structure": "a calculated one, made by putting other elements into a structure from the Materials Project or the Crystallography Open Database and relaxing it with the learned potential PET-OMat"}, "ground_state": {"method": "r²SCAN+rVV10", "program": "dft", "energy_above_hull_meV_per_atom": 124, "band_gap_eV": 1.43, "band_gap_with_spin_orbit_eV": 1.09, "magnetic_order": "none"}, "run_times": {"this_property": ["HSE06 single point with band energies (7 atoms, 90 k-points, bands at 2 k-points): 24 s on 16 vCPUs (Intel Xeon 6975P-C).", "HSE06 single point (7 atoms, 16 k-points): 4 s on 16 vCPUs (AMD EPYC).", "HSE06+SOC single point (7 atoms, 16 k-points): 33 s on 16 vCPUs (AMD EPYC).", "Together these used 16 vCPU-minutes."]}}